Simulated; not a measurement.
{"formula": "Ta2RhSe6", "space_group": "C2/m", "property": "electric field gradients and quadrupole couplings", "method": {"name": "r²SCAN+rVV10", "program": "dft", "known_error": "In our tests on 74 crystals, 83 quadrupole couplings of various elements lay typically 10% from the measured ones, and within 25% four times in five, though small ones can be far off."}, "notes": ["The gradients are for atoms at rest. Vzz is the tensor's principal value of largest size. A coupling is the size of eQVzz/h, for the isotope's tabulated quadrupole moment Q (Stone, IAEA, INDC(NDS)-0833, 2021). A site's number counts its element's sites in the structure's order.", "Spin–orbit coupling is left out, which can move the gradients at and beside Ta. In our tests it moved some heavy elements' by next to nothing, and Bi's in Bi₂Se₃ by over half."], "caution": "Some of these results are doubtful; see the notes after them.", "structure": {"cell": {"a": 15.996, "b": 3.519, "c": 7.58, "beta": 109.65}, "sites": [["Rh", "2a", 0, 0, 0], ["Ta", "4i", 0.351, 0, 0.6939], ["Se", "4i", 0.1674, 0, 0.0759], ["Se", "4i", 0.1692, 0, 0.5697], ["Se", "4i", 0.4871, 0, 0.2316]], "relaxed_in": "r²SCAN+rVV10", "starting_structure": "a calculated one from the Alexandria database"}, "values": {"sites": {"Rh": {"Vzz_1e21_V_per_m2": 4.23, "asymmetry": 0.62}, "Ta": {"Vzz_1e21_V_per_m2": -17.9, "asymmetry": 0.46, "Vzz_axis": "at 60° to its shortest bond (to Se)", "isotope": "181Ta", "quadrupole_coupling_size_MHz": 1373, "highest_NQR_line_MHz": 288}, "Se1": {"Vzz_1e21_V_per_m2": 26.8, "asymmetry": 0.18}, "Se2": {"Vzz_1e21_V_per_m2": -4.14, "asymmetry": 0.64}, "Se3": {"Vzz_1e21_V_per_m2": -27.4, "asymmetry": 0.13}}}, "ground_state": {"method": "r²SCAN+rVV10", "program": "dft", "energy_above_hull_meV_per_atom": 56, "magnetic_order": "none"}, "notes_on_the_results": {"notes": ["By Löwdin's projections, Ta's d orbitals hold 3.76 electrons, and dxy + dx²−y² − (dxz + dyz)/2 − dz² is −0.15, with z along the axis of Vzz. These counts move charge from anions to cations, so they compare only between sites with like neighbours, and to about 0.03 electron. A positive imbalance makes Vzz more positive, but uneven p orbitals, which aren't counted, often outweigh it.", "At Rh, Se1, Se2 and Se3, a coarser mesh of k-points may change the gradient by up to a quarter, or by 0.04 × 10²¹ V/m² where it is small."]}, "run_times": {"this_property": ["r²SCAN+rVV10 single point with electric field gradients, 2 runs (9 atoms): 22 s (972 k-points) and 38 s (2,112 k-points) on 16 vCPUs (AMD EPYC).", "r²SCAN+rVV10 single point (9 atoms, 450 k-points): 21 s on 16 vCPUs (AMD EPYC).", "Together these used 22 vCPU-minutes."]}}